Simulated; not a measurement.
{"formula": "K3Pu(PO4)2", "space_group": "P2_1/m", "property": "relaxed structure and formation energy", "method": {"name": "r²SCAN+U (U = 1 eV on Pu)", "program": "dft", "known_error": "On 18 oxides and halides of Np and Pu in our tests, each left out of the fit of its elements' energies, it missed measured formation enthalpies by 0.04 eV per atom on average, but, partly against estimated enthalpies, it put some halides 0.05 to 0.27 too low."}, "notes": ["A learned potential took the relaxation's first steps, and DFT finished it. No distortion of lower symmetry was looked for, except any that an order of spins or orbitals brings, so the crystal may be unstable against one.", "The values with spin–orbit coupling rest on a further run, with no atom moved and the spins started along c. All the others leave it out.", "The hull is built from a list of measured and predicted phases of these elements, in the same method. Most of those were relaxed by a learned potential and then loosely by DFT, which in a few left the potential's cell as it was.", "The energies of the metals with a U, and of O₂, F₂ and Cl₂, each have a shift that is fitted to measured formation enthalpies.", "The density takes Pu's mass number as 244.", "A label such as K1 counts that element's sites, in the structure's order.", "The formation energy is relative to bcc K, Pu's fitted energy, black P (measured enthalpies usually start from red P or else from white P, which lies higher) and O₂'s fitted energy.", "Our list of phases has no other structure of this formula, so none was compared.", "The moments on plutonium are the spins alone, without the orbital moment, which opposes the spin and is usually as large or larger. The real moments on plutonium, and their order, may be quite different, or they may vanish. With five 5f electrons plutonium's real moment is about 1 μB at most, and with six it is zero, so a larger spin here doesn't mean a larger real moment.", "Plutonium has no stable isotope, so this crystal is radioactive.", "The formation energy isn't corrected for spin–orbit coupling.", "In our tests on NpO₂ and PuO₂, the gap in r²SCAN+U was 0.9 to 1.4 eV too narrow (against the measured gaps in McCleskey et al., J. Appl. Phys. 113, 013515, 2013).", "With spin–orbit coupling a gap in r²SCAN+U is usually too narrow, so it needn't be nearer the real one than the gap without.", "r²SCAN+U can choose the wrong magnetic order, or give one to a crystal that really has none."], "caution": "Some of these results are doubtful; see the notes after them.", "structure": {"cell": {"a": 7.445, "b": 5.635, "c": 9.591, "beta": 90.76}, "sites": [["K", "2e", 0.0097, 0.25, 0.1907], ["K", "2e", 0.3003, 0.25, 0.9159], ["K", "2e", 0.8618, 0.25, 0.5929], ["Pu", "2e", 0.5103, 0.25, 0.2903], ["P", "2e", 0.3043, 0.25, 0.5724], ["P", "2e", 0.7385, 0.25, 0.9133], ["O", "2e", 0.2167, 0.25, 0.4253], ["O", "2e", 0.5094, 0.25, 0.5536], ["O", "2e", 0.6809, 0.25, 0.0681], ["O", "2e", 0.9421, 0.25, 0.8999], ["O", "4f", 0.2461, 0.0262, 0.6537], ["O", "4f", 0.3411, 0.5262, 0.1584]], "relaxed_in": "r²SCAN+U (U = 1 eV on Pu)", "before_relaxation": {"source": "a guess, made by putting other elements into another crystal's structure, and relaxing or resizing it with learned potentials", "space_group": "P2_1/m", "cell": {"a": 7.496, "b": 5.675, "c": 9.578, "beta": 90.98}, "sites": [["K", "2e", 0.0077, 0.25, 0.1915], ["K", "2e", 0.2927, 0.25, 0.9153], ["K", "2e", 0.8599, 0.25, 0.5909], ["Pu", "2e", 0.5079, 0.25, 0.2876], ["P", "2e", 0.3092, 0.25, 0.571], ["P", "2e", 0.7343, 0.25, 0.9131], ["O", "2e", 0.2183, 0.25, 0.4261], ["O", "2e", 0.512, 0.25, 0.5465], ["O", "2e", 0.6775, 0.25, 0.067], ["O", "2e", 0.9362, 0.25, 0.8991], ["O", "4f", 0.2558, 0.0291, 0.6552], ["O", "4f", 0.3445, 0.5276, 0.16]]}}, "values": {"formation_energy_eV_per_atom": -2.836, "energy_above_hull_meV_per_atom": 0, "band_gap_eV": 1.83, "gap_is_direct": true, "least_direct_gap_eV": 1.83, "density_g_per_cm3": 4.55, "volume_Å3_per_atom": 14.37, "magnetic_order": "ferromagnetic", "kind_of_order_is_decided_in_this_method": false, "net_moment_μB_per_formula_unit": 5.0, "band_gap_with_spin_orbit_eV": 1.7, "dimensions_of_bonding": 3, "is_polar": false, "nearest_neighbours_Å": {"P–O": 1.52, "Pu–O": 2.36, "K–O": 2.65}, "neighbours": {"K1": "9 O at 2.70 to 2.97 Å", "K2": "10 O at 2.67 to 3.17 Å [3 more O at 3.79 to 3.83 Å]", "K3": "11 O at 2.65 to 3.17 Å", "Pu": "7 O at 2.36 to 2.56 Å [2 more O at 3.19 Å]", "P1 and P2": "4 O at 1.52 to 1.55 Å", "O1, O5 and O6": "1 P at 1.55 Å, 1 Pu at 2.36 to 2.56 Å and 4 K at 2.71 to 3.17 Å", "O2": "1 P at 1.54 Å, 1 Pu at 2.53 Å and 1 K at 2.65 Å", "O3": "1 P at 1.55 Å, 1 Pu at 2.49 Å and 4 K (1 at 2.70, 2 at 2.82 and 1 at 3.17 Å)", "O4": "1 P at 1.52 Å and 5 K at 2.67 to 3.00 Å"}, "shortest_distances_of_other_pairs_Å": {"K–P": 3.22, "K–K": 3.43, "K–Pu": 3.73}, "lowest_mixture_of_other_formulas": [{"formula": "K3PO4", "space_group": "Pnma", "share_of_atoms": 0.571, "formation_energy_eV_per_atom": -2.467, "structure_is_from": "the Materials Project"}, {"formula": "PuPO4", "space_group": "P2_1/c", "share_of_atoms": 0.429, "formation_energy_eV_per_atom": -3.209, "structure_is_from": "the Materials Project"}], "energy_above_that_mixture_meV_per_atom": -51}, "notes_on_the_results": {"notes": ["The lowest orders that were compared lie within 1 meV per magnetic atom of each other, so in this method the crystal would order only below about 10 K, if at all, unless other pairs of spins couple more strongly.", "Through its 7 O, Pu shares an edge with 1 P, and corners with 5 P. Through its 4 O, P1 shares an edge with 1 Pu, and corners with 2 Pu. Through its 4 O, P2 shares corners with 3 Pu. That count leaves out K.", "The relaxed crystal is itself among the listed phases, one built by analogy with a form of K₃CeP₂O₈.", "The magnetic order is undecided, since the lowest states are too close to rank with confidence.", "Occupations of the f shells' natural orbitals, out of 1 for each spin, with U = 1 eV on Pu: Pu, majority 1.00, 0.99 × 4, 0.06, 0.05 and minority 0.04 × 2, 0.02 × 3, 0.01 × 2. These 5f orbitals are found without spin–orbit coupling, which would mix them, so the real states are combinations of them.", "The electrons with a U may settle in several states, and this is the lowest that a search found in this cell.", "The band gap is direct, at a point near k = (0.5, 0.43, −0.5). Both edges of the gap belong to the majority spin. Here k is in the reciprocal axes of the conventional cell."]}, "run_times": {"relaxation_and_ground_state": ["The learned potential PET-OMat, first guess at the structure, which DFT may not use (28 atoms): 15 s on 4 vCPUs (AMD EPYC).", "r²SCAN+U single point, 17 runs (spin-polarised): from 22 s (28 atoms, 24 k-points, light settings) to 2.4 min (56 atoms, 48 k-points) on 16 vCPUs (Intel Xeon), summing to 16 min.", "r²SCAN+U single point, 2 runs (28 atoms, 18 k-points, spin-polarised, light settings): 51 s to 1.7 min each on 4 vCPUs (Intel Xeon).", "r²SCAN+U search for the lowest filling of the orbitals, 2 runs (28 atoms, 8 k-points, spin-polarised, light settings): 62 s to 4.1 min each on 4 vCPUs (Intel Xeon).", "r²SCAN+U relaxation (28 atoms, 24 k-points, spin-polarised, 8 steps): 3.0 min on 16 vCPUs (Intel Xeon).", "r²SCAN+U single point with band energies, 4 runs (28 atoms, spin-polarised): from 51 s (18 k-points, bands at 15 k-points) to 1.8 min (96 k-points, bands at 74 k-points) on 16 vCPUs (Intel Xeon), summing to 5.7 min.", "r²SCAN+U+SOC single point with band energies, 2 runs (28 atoms, 18 k-points): 2.6 min (bands at 15 k-points) and 53 min (with a search for the band edges over many further k-points) on 16 vCPUs.", "Together these used 22 vCPU-hours."]}}